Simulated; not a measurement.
{"material": "monolayer GeS on W(110)", "family": "contacts to monolayer semiconductors", "design": {"channel": "GeS", "contact": "W", "face": null}, "system": "monolayer GeS on W(110)", "channel": "GeS", "contact": "W", "contact_structure": "bcc", "contact_face": "(110)", "method": "One unstrained sheet on a slab of the contact, relaxed in r²SCAN+rVV10 by our DFT code, with 0.1 eV of Gaussian smearing, from a structure that the learned potential PET-MAD had chosen and relaxed. The free sheet's HSE06 band edges, with spin–orbit shifts from r²SCAN in VASP, are placed by the electrostatic potential at the sheet's innermost atoms. The values are the cells' weighted mean.", "check_against_measurements": {"summary": "Against published spectra of 18 monolayers on clean conductors (such as those of Bruix et al.), hole barriers were 0.20 eV off (root mean square, and 0.64 at worst), and the change from one channel to another 0.13 eV off, while three monolayer transistors' electron barriers (Xing et al. and Liu et al.) were 0.16 to 0.63 eV under the calculated ones. The change from one contact to another is much less sure: in those spectra it was 0.23 eV off, no better than predicting no change (0.20), and in devices, mostly of thicker flakes that were calculated as one sheet, it was 0.34 eV off against 0.42, a gain that rests on one laboratory's series, with only 5 of 14 large calculated changes measured at half their size or more. One more measured contact gave no result, as its relaxation didn't settle. A later comparison, with one spectrum each of MoSSe, WSSe, PtTe₂, phosphorene, arsenene and PbI₂ (such as that of Sakano et al.), was worse: their hole barriers were 0.38 eV off (0.73 for phosphorene), and a change of channel 0.41 eV, against 0.73 for predicting none. Beyond those, only the dichalcogenides of Mo and W, PtSe₂, InSe and GaSe were compared. The other properties, the metallic compounds and most of the other contacts weren't.", "properties": {"electron barrier": {"bar": "missed, with an error of 0.23 eV in a change of contact in spectra, against 0.20 for predicting no change, though it met the bar in devices and, over all the spectra, for a change of channel", "least_change_taken_as_resolved": "0.45 eV"}, "hole barrier": {"bar": "missed, with an error of 0.23 eV in a change of contact in spectra, against 0.20 for predicting no change, though it met the bar in devices and, over all the spectra, for a change of channel", "least_change_taken_as_resolved": "0.45 eV"}}, "failed": {"a barrier's change between two contacts, against spectra": "an error in a change of 0.23 eV, against a bar of 0.40 and 0.20 for predicting no change, though it beat that against devices"}}, "limits": "This is an ideal, clean and static contact to an undoped sheet, unlike a metal that is evaporated straight onto one. The free sheet's edges are moved rigidly, which leaves out the contact's screening of the gap and the mixing of their states. Barriers read from transistors can be far lower. Only pure Fe, Co and Ni have spin, and no charge density wave is looked for, though a contact's free top layer can relax into one. The sheet can shift one thin slab's work function by up to about 0.3 eV.", "caution": "Some of these results are doubtful; see the notes after them.", "definitions": "The electron barrier is the sheet's conduction edge less the Fermi level, and the hole barrier the Fermi level less its valence edge. The spacing is between the two facing planes of atoms. The work of separation parts the two without letting either relax.", "free_sheet": {"structure": "puckered", "lattice_A": [3.532, 4.607], "ionisation_energy_eV": 5.555, "electron_affinity_eV": 3.155}, "values": {"electron_barrier_eV": 1.018, "hole_barrier_eV": 1.382, "work_function_of_slab_underside_eV": 4.91, "vacuum_level_change_on_adding_sheet_eV": -0.276, "rigid_work_of_separation_J_per_m2": 3.223, "spacing_between_outer_planes_A": 2.23}, "cells": [{"contact_thickness": "4 planes", "contact_strains": [0.0304, -0.0222], "area_A2": 113.91, "weight": 0.5, "values": {"electron_barrier_eV": 1.009, "hole_barrier_eV": 1.391, "work_function_of_slab_underside_eV": 4.921, "vacuum_level_change_on_adding_sheet_eV": -0.291, "rigid_work_of_separation_J_per_m2": 3.204, "spacing_between_outer_planes_A": 2.231}, "largest_force_eV_per_A": 0.023, "structure_from_learned_potential": {"cell_A": [[0.0, 4.607, 0.0], [-24.727, 0.0, 0.0], [0.0, 0.0, 26.787]], "symbols": ["Ge", "Ge", "S", "S", "Ge", "Ge", "S", "S", "Ge", "Ge", "S", "S", "Ge", "Ge", "S", "S", "Ge", "Ge", "S", "S", "Ge", "Ge", "S", "S", "Ge", "Ge", "S", "S", "W", "W", "W", "W", "W", "W", "W", "W", "W", "W", "W", "W", "W", "W", "W", "W", "W", "W", "W", "W", "W", "W", "W", "W", "W", "W", "W", "W", "W", "W", "W", "W", "W", "W", "W", "W", "W", "W", "W", "W", "W", "W", "W", "W", "W", "W", "W", "W", "W", "W", "W", "W", "W", "W", "W", "W", "W", "W", "W", "W", "W", "W", "W", "W"], "positions_A": [[-38.974, 2.02, 15.977], [-37.425, 4.118, 18.674], [-39.358, 2.804, 18.159], [-37.396, 4.803, 16.31], [-35.636, 1.616, 15.932], [-34.003, 3.969, 18.784], [-35.763, 2.455, 18.427], [-33.998, 4.626, 16.319], [-32.349, 1.605, 15.93], [-30.579, 4.107, 18.688], [-32.237, 2.452, 18.441], [-30.604, 4.772, 16.315], [-29.02, 1.971, 15.966], [-26.831, 4.429, 18.177], [-28.661, 2.752, 18.185], [-27.154, 5.318, 15.795], [-24.943, 2.999, 15.509], [-23.656, 4.379, 19.285], [-25.099, 2.885, 17.709], [-23.195, 5.292, 15.453], [-21.674, 2.926, 15.818], [-21.361, 4.016, 18.163], [-22.222, 2.672, 19.787], [-20.07, 5.356, 15.458], [-18.272, 3.018, 15.548], [-16.511, 4.496, 18.109], [-18.212, 2.946, 17.729], [-16.112, 5.352, 15.774], [0.064, -0.011, 13.586], [-1.612, 2.202, 13.649], [-3.091, -0.081, 13.59], [-4.652, 2.356, 13.515], [-6.17, 0.03, 13.666], [-7.721, 2.363, 13.548], [-9.273, 0.036, 13.692], [-10.821, 2.364, 13.548], [-12.376, 0.028, 13.667], [-13.892, 2.352, 13.515], [-15.456, -0.087, 13.59], [-16.93, 2.198, 13.655], [-18.609, -0.017, 13.611], [-20.084, 2.318, 13.637], [-21.626, -0.054, 13.722], [-23.181, 2.299, 13.649], [-23.182, 0.0, 11.392], [0.0, 2.303, 11.392], [-1.546, 0.0, 11.392], [-3.091, 2.303, 11.392], [-4.636, 0.0, 11.392], [-6.182, 2.303, 11.392], [-7.727, 0.0, 11.392], [-9.273, 2.303, 11.392], [-10.818, 0.0, 11.392], [-12.364, 2.303, 11.392], [-13.909, 0.0, 11.392], [-15.455, 2.303, 11.392], [-17.0, 0.0, 11.392], [-18.546, 2.303, 11.392], [-20.091, 0.0, 11.392], [-21.636, 2.303, 11.392], [-21.636, 4.607, 9.156], [-23.182, 2.303, 9.156], [0.0, 4.607, 9.156], [-1.546, 2.303, 9.156], [-3.091, 4.607, 9.156], [-4.636, 2.303, 9.156], [-6.182, 0.0, 9.156], [-7.727, 2.303, 9.156], [-9.273, 0.0, 9.156], [-10.818, 2.303, 9.156], [-12.364, 0.0, 9.156], [-13.909, 2.303, 9.156], [-15.455, 0.0, 9.156], [-17.0, 2.303, 9.156], [-18.546, 0.0, 9.156], [-20.091, 2.303, 9.156], [-20.091, 4.607, 7.0], [-21.636, 2.303, 7.0], [-23.182, 4.607, 7.0], [0.0, 2.303, 7.0], [-1.546, 4.607, 7.0], [-3.091, 2.303, 7.0], [-4.636, 4.607, 7.0], [-6.182, 2.303, 7.0], [-7.727, 0.0, 7.0], [-9.273, 2.303, 7.0], [-10.818, 0.0, 7.0], [-12.364, 2.303, 7.0], [-13.909, 0.0, 7.0], [-15.455, 2.303, 7.0], [-17.0, 0.0, 7.0], [-18.546, 2.303, 7.0]]}, "structure_after_dft": {"cell_A": [[0.0, 4.607, 0.0], [-24.727, 0.0, 0.0], [0.0, 0.0, 26.787]], "symbols": ["Ge", "Ge", "S", "S", "Ge", "Ge", "S", "S", "Ge", "Ge", "S", "S", "Ge", "Ge", "S", "S", "Ge", "Ge", "S", "S", "Ge", "Ge", "S", "S", "Ge", "Ge", "S", "S", "W", "W", "W", "W", "W", "W", "W", "W", "W", "W", "W", "W", "W", "W", "W", "W", "W", "W", "W", "W", "W", "W", "W", "W", "W", "W", "W", "W", "W", "W", "W", "W", "W", "W", "W", "W", "W", "W", "W", "W", "W", "W", "W", "W", "W", "W", "W", "W", "W", "W", "W", "W", "W", "W", "W", "W", "W", "W", "W", "W", "W", "W", "W", "W"], "positions_A": [[-38.929, 1.982, 15.981], [-37.405, 4.146, 18.687], [-39.323, 2.813, 18.142], [-37.369, 4.808, 16.305], [-35.611, 1.615, 15.939], [-33.996, 4.002, 18.804], [-35.748, 2.481, 18.494], [-33.998, 4.605, 16.288], [-32.367, 1.595, 15.932], [-30.592, 4.116, 18.705], [-32.253, 2.467, 18.513], [-30.625, 4.764, 16.308], [-29.052, 1.914, 15.97], [-26.837, 4.392, 18.207], [-28.692, 2.739, 18.187], [-27.144, 5.32, 15.793], [-25.063, 3.081, 15.519], [-23.756, 4.29, 19.282], [-25.13, 2.807, 17.723], [-23.228, 5.43, 15.487], [-21.65, 2.898, 15.904], [-21.43, 4.103, 18.275], [-22.194, 2.688, 19.855], [-20.039, 5.422, 15.478], [-18.214, 3.099, 15.542], [-16.5, 4.495, 18.119], [-18.205, 2.942, 17.716], [-16.106, 5.376, 15.769], [0.089, 0.014, 13.577], [-1.618, 2.204, 13.614], [-3.084, -0.089, 13.582], [-4.644, 2.336, 13.512], [-6.158, 0.006, 13.627], [-7.719, 2.341, 13.539], [-9.272, 0.008, 13.644], [-10.823, 2.343, 13.539], [-12.386, 0.01, 13.627], [-13.898, 2.338, 13.511], [-15.461, -0.086, 13.577], [-16.927, 2.211, 13.635], [-18.633, 0.021, 13.575], [-20.097, 2.339, 13.593], [-21.637, -0.039, 13.794], [-23.184, 2.337, 13.587], [-23.182, 0.0, 11.392], [0.0, 2.303, 11.392], [-1.546, 0.0, 11.392], [-3.091, 2.303, 11.392], [-4.636, 0.0, 11.392], [-6.182, 2.303, 11.392], [-7.727, 0.0, 11.392], [-9.273, 2.303, 11.392], [-10.818, 0.0, 11.392], [-12.364, 2.303, 11.392], [-13.909, 0.0, 11.392], [-15.455, 2.303, 11.392], [-17.0, 0.0, 11.392], [-18.546, 2.303, 11.392], [-20.091, 0.0, 11.392], [-21.636, 2.303, 11.392], [-21.636, 4.607, 9.156], [-23.182, 2.303, 9.156], [0.0, 4.607, 9.156], [-1.546, 2.303, 9.156], [-3.091, 4.607, 9.156], [-4.636, 2.303, 9.156], [-6.182, 0.0, 9.156], [-7.727, 2.303, 9.156], [-9.273, 0.0, 9.156], [-10.818, 2.303, 9.156], [-12.364, 0.0, 9.156], [-13.909, 2.303, 9.156], [-15.455, 0.0, 9.156], [-17.0, 2.303, 9.156], [-18.546, 0.0, 9.156], [-20.091, 2.303, 9.156], [-20.091, 4.607, 7.01], [-21.636, 2.303, 7.01], [-23.182, 4.607, 7.01], [0.0, 2.303, 7.01], [-1.546, 4.607, 7.01], [-3.091, 2.303, 7.01], [-4.636, 4.607, 7.01], [-6.182, 2.303, 7.01], [-7.727, 0.0, 7.01], [-9.273, 2.303, 7.01], [-10.818, 0.0, 7.01], [-12.364, 2.303, 7.01], [-13.909, 0.0, 7.01], [-15.455, 2.303, 7.01], [-17.0, 0.0, 7.01], [-18.546, 2.303, 7.01]]}}, {"contact_thickness": "5 planes", "contact_strains": [0.0304, -0.0222], "area_A2": 113.91, "weight": 0.5, "values": {"electron_barrier_eV": 1.026, "hole_barrier_eV": 1.373, "work_function_of_slab_underside_eV": 4.899, "vacuum_level_change_on_adding_sheet_eV": -0.26, "rigid_work_of_separation_J_per_m2": 3.241, "spacing_between_outer_planes_A": 2.229}, "largest_force_eV_per_A": 0.034, "structure_from_learned_potential": {"cell_A": [[0.0, 4.607, 0.0], [-24.727, 0.0, 0.0], [0.0, 0.0, 29.029]], "symbols": ["Ge", "Ge", "S", "S", "Ge", "Ge", "S", "S", "Ge", "Ge", "S", "S", "Ge", "Ge", "S", "S", "Ge", "Ge", "S", "S", "Ge", "Ge", "S", "S", "Ge", "Ge", "S", "S", "W", "W", "W", "W", "W", "W", "W", "W", "W", "W", "W", "W", "W", "W", "W", "W", "W", "W", "W", "W", "W", "W", "W", "W", "W", "W", "W", "W", "W", "W", "W", "W", "W", "W", "W", "W", "W", "W", "W", "W", "W", "W", "W", "W", "W", "W", "W", "W", "W", "W", "W", "W", "W", "W", "W", "W", "W", "W", "W", "W", "W", "W", "W", "W", "W", "W", "W", "W", "W", "W", "W", "W", "W", "W", "W", "W", "W", "W", "W", "W"], "positions_A": [[-38.971, 2.02, 18.219], [-37.422, 4.118, 20.916], [-39.354, 2.802, 20.402], [-37.394, 4.803, 18.552], [-35.635, 1.616, 18.174], [-34.002, 3.969, 21.024], [-35.761, 2.454, 20.667], [-33.997, 4.625, 18.56], [-32.348, 1.604, 18.171], [-30.578, 4.107, 20.93], [-32.237, 2.452, 20.682], [-30.603, 4.771, 18.557], [-29.021, 1.972, 18.208], [-26.832, 4.43, 20.419], [-28.661, 2.752, 20.428], [-27.155, 5.316, 18.037], [-24.942, 2.997, 17.75], [-23.655, 4.376, 21.525], [-25.1, 2.886, 19.949], [-23.197, 5.291, 17.695], [-21.673, 2.924, 18.06], [-21.359, 4.012, 20.407], [-22.223, 2.668, 22.029], [-20.07, 5.355, 17.7], [-18.27, 3.02, 17.788], [-16.506, 4.495, 20.352], [-18.209, 2.947, 19.969], [-16.109, 5.352, 18.017], [0.064, -0.011, 15.825], [-1.612, 2.203, 15.887], [-3.092, -0.08, 15.83], [-4.651, 2.356, 15.755], [-6.17, 0.03, 15.905], [-7.721, 2.362, 15.788], [-9.272, 0.034, 15.93], [-10.821, 2.363, 15.788], [-12.375, 0.028, 15.905], [-13.891, 2.352, 15.755], [-15.456, -0.086, 15.83], [-16.93, 2.199, 15.894], [-18.61, -0.017, 15.85], [-20.084, 2.317, 15.878], [-21.627, -0.054, 15.963], [-23.181, 2.299, 15.889], [-23.182, 0.0, 13.636], [0.0, 2.303, 13.636], [-1.546, 0.0, 13.636], [-3.091, 2.303, 13.636], [-4.636, 0.0, 13.636], [-6.182, 2.303, 13.636], [-7.727, 0.0, 13.636], [-9.273, 2.303, 13.636], [-10.818, 0.0, 13.636], [-12.364, 2.303, 13.636], [-13.909, 0.0, 13.636], [-15.455, 2.303, 13.636], [-17.0, 0.0, 13.636], [-18.546, 2.303, 13.636], [-20.091, 0.0, 13.636], [-21.636, 2.303, 13.636], [-21.636, 4.607, 11.392], [-23.182, 2.303, 11.392], [0.0, 4.607, 11.392], [-1.546, 2.303, 11.392], [-3.091, 4.607, 11.392], [-4.636, 2.303, 11.392], [-6.182, 0.0, 11.392], [-7.727, 2.303, 11.392], [-9.273, 0.0, 11.392], [-10.818, 2.303, 11.392], [-12.364, 0.0, 11.392], [-13.909, 2.303, 11.392], [-15.455, 0.0, 11.392], [-17.0, 2.303, 11.392], [-18.546, 0.0, 11.392], [-20.091, 2.303, 11.392], [-20.091, 4.607, 9.154], [-21.636, 2.303, 9.154], [-23.182, 4.607, 9.154], [0.0, 2.303, 9.154], [-1.546, 4.607, 9.154], [-3.091, 2.303, 9.154], [-4.636, 4.607, 9.154], [-6.182, 2.303, 9.154], [-7.727, 0.0, 9.154], [-9.273, 2.303, 9.154], [-10.818, 0.0, 9.154], [-12.364, 2.303, 9.154], [-13.909, 0.0, 9.154], [-15.455, 2.303, 9.154], [-17.0, 0.0, 9.154], [-18.546, 2.303, 9.154], [-18.546, 0.0, 7.0], [-20.091, 2.303, 7.0], [-21.636, 0.0, 7.0], [-23.182, 2.303, 7.0], [0.0, 0.0, 7.0], [-1.546, 2.303, 7.0], [-3.091, 0.0, 7.0], [-4.636, 2.303, 7.0], [-6.182, 0.0, 7.0], [-7.727, 2.303, 7.0], [-9.273, 0.0, 7.0], [-10.818, 2.303, 7.0], [-12.364, 0.0, 7.0], [-13.909, 2.303, 7.0], [-15.455, 0.0, 7.0], [-17.0, 2.303, 7.0]]}, "structure_after_dft": {"cell_A": [[0.0, 4.607, 0.0], [-24.727, 0.0, 0.0], [0.0, 0.0, 29.029]], "symbols": ["Ge", "Ge", "S", "S", "Ge", "Ge", "S", "S", "Ge", "Ge", "S", "S", "Ge", "Ge", "S", "S", "Ge", "Ge", "S", "S", "Ge", "Ge", "S", "S", "Ge", "Ge", "S", "S", "W", "W", "W", "W", "W", "W", "W", "W", "W", "W", "W", "W", "W", "W", "W", "W", "W", "W", "W", "W", "W", "W", "W", "W", "W", "W", "W", "W", "W", "W", "W", "W", "W", "W", "W", "W", "W", "W", "W", "W", "W", "W", "W", "W", "W", "W", "W", "W", "W", "W", "W", "W", "W", "W", "W", "W", "W", "W", "W", "W", "W", "W", "W", "W", "W", "W", "W", "W", "W", "W", "W", "W", "W", "W", "W", "W", "W", "W", "W", "W"], "positions_A": [[-38.925, 1.978, 18.209], [-37.398, 4.148, 20.928], [-39.308, 2.806, 20.378], [-37.367, 4.81, 18.542], [-35.608, 1.618, 18.166], [-33.996, 4.008, 21.05], [-35.745, 2.486, 20.735], [-33.997, 4.608, 18.528], [-32.37, 1.597, 18.159], [-30.598, 4.119, 20.948], [-32.254, 2.473, 20.757], [-30.628, 4.764, 18.544], [-29.058, 1.907, 18.197], [-26.868, 4.386, 20.447], [-28.704, 2.734, 20.422], [-27.146, 5.314, 18.033], [-25.114, 3.119, 17.764], [-23.734, 4.289, 21.505], [-25.147, 2.811, 19.965], [-23.232, 5.46, 17.726], [-21.648, 2.896, 18.128], [-21.414, 4.082, 20.487], [-22.184, 2.669, 22.064], [-20.039, 5.456, 17.718], [-18.159, 3.138, 17.789], [-16.472, 4.488, 20.366], [-18.182, 2.942, 19.96], [-16.106, 5.375, 18.004], [0.098, 0.001, 15.821], [-1.616, 2.202, 15.84], [-3.088, -0.091, 15.819], [-4.642, 2.338, 15.743], [-6.158, 0.004, 15.867], [-7.718, 2.342, 15.767], [-9.271, 0.005, 15.882], [-10.822, 2.342, 15.766], [-12.384, 0.006, 15.866], [-13.9, 2.339, 15.74], [-15.457, -0.088, 15.813], [-16.928, 2.208, 15.861], [-18.643, 0.009, 15.823], [-20.096, 2.351, 15.817], [-21.636, -0.019, 16.044], [-23.186, 2.345, 15.814], [-23.182, 0.0, 13.624], [0.0, 2.303, 13.624], [-1.546, 0.0, 13.624], [-3.091, 2.303, 13.624], [-4.636, 0.0, 13.624], [-6.182, 2.303, 13.624], [-7.727, 0.0, 13.624], [-9.273, 2.303, 13.624], [-10.818, 0.0, 13.624], [-12.364, 2.303, 13.624], [-13.909, 0.0, 13.624], [-15.455, 2.303, 13.624], [-17.0, 0.0, 13.624], [-18.546, 2.303, 13.624], [-20.091, 0.0, 13.624], [-21.636, 2.303, 13.624], [-21.636, 4.607, 11.4], [-23.182, 2.303, 11.4], [0.0, 4.607, 11.4], [-1.546, 2.303, 11.4], [-3.091, 4.607, 11.4], [-4.636, 2.303, 11.4], [-6.182, 0.0, 11.4], [-7.727, 2.303, 11.4], [-9.273, 0.0, 11.4], [-10.818, 2.303, 11.4], [-12.364, 0.0, 11.4], [-13.909, 2.303, 11.4], [-15.455, 0.0, 11.4], [-17.0, 2.303, 11.4], [-18.546, 0.0, 11.4], [-20.091, 2.303, 11.4], [-20.091, 4.607, 9.162], [-21.636, 2.303, 9.162], [-23.182, 4.607, 9.162], [0.0, 2.303, 9.162], [-1.546, 4.607, 9.162], [-3.091, 2.303, 9.162], [-4.636, 4.607, 9.162], [-6.182, 2.303, 9.162], [-7.727, 0.0, 9.162], [-9.273, 2.303, 9.162], [-10.818, 0.0, 9.162], [-12.364, 2.303, 9.162], [-13.909, 0.0, 9.162], [-15.455, 2.303, 9.162], [-17.0, 0.0, 9.162], [-18.546, 2.303, 9.162], [-18.546, 0.0, 7.016], [-20.091, 2.303, 7.016], [-21.636, 0.0, 7.016], [-23.182, 2.303, 7.016], [0.0, 0.0, 7.016], [-1.546, 2.303, 7.016], [-3.091, 0.0, 7.016], [-4.636, 2.303, 7.016], [-6.182, 0.0, 7.016], [-7.727, 2.303, 7.016], [-9.273, 0.0, 7.016], [-10.818, 2.303, 7.016], [-12.364, 0.0, 7.016], [-13.909, 2.303, 7.016], [-15.455, 0.0, 7.016], [-17.0, 2.303, 7.016]]}}], "notes_on_the_results": {"notes": ["a bond in the sheet has changed by over 10%, so the barriers only say where the free sheet's edges would lie"]}, "run_times": ["starting structure from the learned potential PET-MAD, 2 runs (92 to 108 atoms): 63 to 76 s each on 16 vCPUs (AMD EPYC).", "r²SCAN+rVV10 relaxation in our DFT code (92 atoms): 1,645 s on 16 vCPUs (AMD EPYC).", "r²SCAN+rVV10 single point in our DFT code, 2 runs (92 to 108 atoms): 162 to 220 s each on 60 vCPUs (AMD EPYC).", "r²SCAN+rVV10 single points on the whole and its two parts in our DFT code (92 atoms): 636 s on 16 vCPUs (Intel Xeon).", "r²SCAN+rVV10 relaxation in our DFT code (108 atoms): 629 s on 60 vCPUs (AMD EPYC).", "r²SCAN+rVV10 single points on the whole and its two parts in our DFT code (108 atoms): 276 s on 60 vCPUs (AMD EPYC)."]}